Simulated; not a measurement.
{"formula": "Ag7Zn2Al2", "space_group": "Imm2", "property": "plasma frequency and Fermi velocity", "method": {"name": "r²SCAN", "program": "The DFT code and BoltzTraP2 26.3.1", "known_error": "In our tests on 28 metals, its plasma frequencies missed the measured ones by 13% in the median and were mostly too high, most of all in the magnets Fe and FeSn, at 1.7 and 2.6 times the measured."}, "notes": ["BoltzTraP2 interpolated the bands from 3932 irreducible k-points. The sums over the Fermi surface are at 300 K, without spin–orbit coupling. The plasma frequency is Drude's, unscreened. All electrons are taken to have one mean free path λ, which isn't calculated. Correlations that make electrons heavier are left out."], "structure": {"cell": {"a": 4.404, "b": 11.538, "c": 7.156}, "sites": [["Ag", "2a", 0, 0, 0], ["Ag", "4d", 0, 0.1382, 0.3281], ["Ag", "4d", 0, 0.3447, 0.5464], ["Ag", "4d", 0, 0.3607, 0.1389], ["Zn", "2a", 0, 0, 0.6309], ["Zn", "2b", 0, 0.5, 0.8325], ["Al", "4d", 0, 0.2094, 0.843]], "relaxed_in": "r²SCAN", "starting_structure": "a calculated one from the Alexandria database"}, "values": {"plasma_frequency_eV": 6.89, "rms_fermi_velocity_1e5_m_per_s": 11.0, "resistivity_times_mean_free_path_1e-16_ohm_m2": 11.9, "lowest_plasma_frequency_eV": 6.32, "highest_plasma_frequency_eV": 7.68, "resistivity_times_mean_free_path_along_best_axis_1e-16_ohm_m2": 9.96, "resistivity_times_mean_free_path_along_worst_axis_1e-16_ohm_m2": 13.3}, "ground_state": {"method": "r²SCAN", "program": "dft", "energy_above_hull_meV_per_atom": 49, "magnetic_order": "none"}, "notes_on_the_results": {"notes": ["The plasma frequency is 7.68 eV along a, 6.60 along c and 6.32 along b, with a root mean square of 6.89. On their own k-mesh, these sums have 0.25 states per eV and atom at the Fermi level.", "The resistivity times λ is 9.96 × 10⁻¹⁶ Ω m² along a, 12.9 along c and 13.3 along b, with a harmonic mean of 11.9."]}, "run_times": {"this_property": ["r²SCAN single point with band energies, 14 runs (11 atoms, 288 k-points): from 13 s (bands at 77 k-points) to 61 s (bands at 786 k-points) on 16 vCPUs (AMD EPYC), summing to 9.5 min.", "BoltzTraP2, band interpolation and Boltzmann transport, 4 runs (11 atoms, 6 bands): from 10 s (77 irreducible k-points) to 19 s (1,268 irreducible k-points) on 4 vCPUs (AMD EPYC), summing to 54 s.", "BoltzTraP2, band interpolation and Boltzmann transport (11 atoms, 6 bands, 3,932 irreducible k-points): 49 s on 32 vCPUs (AMD EPYC).", "Together these used 3.0 vCPU-hours."]}}